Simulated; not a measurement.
{"formula": "Li6Ho(BO3)3", "space_group": "P2_1/c", "property": "point defect", "of": {"defect": "Li vacancy", "site": ["Li", "4e", 0.4291, 0.0037, 0.3236]}, "method": {"name": "r²SCAN supercell at one k-point, searched from several starting structures in PBEsol, corrected for its size, and set against HSE06's band edges", "program": "VASP 6.6.1, with our DFT code for the band edges and the permittivity, and pydefect 0.10.1 for the correction", "known_error": "This sort of defect wasn't checked systematically, but donors' levels deeper than 0.1 eV were 0.4 eV from measured ones on average, and anion vacancies' 0.6 eV, and localised holes were up to 0.8 eV too deep; formation energies were 0.5 eV off for Schottky and Frenkel pairs, nearly all in halides, and a like calculation of neutral oxygen vacancies was 0.8 eV off."}, "notes": ["Aligned by the mean electrostatic potential, HSE06's valence-band top lies 0.84 eV below r²SCAN's, and its conduction-band bottom 0.33 eV above r²SCAN's, whose gap is 5.42 eV with the supercell's settings. The 4f electrons of Ho are held in the core, so any band edge, level or trapping that they would bring is left out. Unless it is said below, a deep level stays put while those edges move, so its depth changes by that edge's shift.", "The remaining notes are on the crystal's structure and ground state.", "Ho is calculated as trivalent, with its 4f electrons held in the core, so their moment and levels are left out. Its PAW file is pslibrary's, regenerated with an added f projector that was set by agreement with VASP.", "The gap in r²SCAN is usually too narrow, but the 4f levels that are left out, above all Pr's and Tb's, can really lie inside a wide gap, and make the real one narrower still."], "caution": "Some of these results are doubtful; see the notes after them.", "structure": {"cell": {"a": 7.144, "b": 16.285, "c": 6.611, "beta": 105.28}, "sites": [["Li", "4e", 0.0459, 0.03, 0.1705], ["Li", "4e", 0.0609, 0.7049, 0.0457], ["Li", "4e", 0.1936, 0.5347, 0.0557], ["Li", "4e", 0.2154, 0.2058, 0.8657], ["Li", "4e", 0.3643, 0.0531, 0.9166], ["Li", "4e", 0.4291, 0.0037, 0.3236], ["Ho", "4e", 0.4194, 0.6903, 0.8475], ["B", "4e", 0.0599, 0.6155, 0.6892], ["B", "4e", 0.2147, 0.1213, 0.5001], ["B", "4e", 0.4145, 0.6354, 0.3381], ["O", "4e", 0.0363, 0.0884, 0.4141], ["O", "4e", 0.0782, 0.6987, 0.7292], ["O", "4e", 0.1076, 0.0788, 0.9241], ["O", "4e", 0.2237, 0.5685, 0.7711], ["O", "4e", 0.2409, 0.2032, 0.5581], ["O", "4e", 0.3526, 0.6854, 0.1648], ["O", "4e", 0.3818, 0.0744, 0.5401], ["O", "4e", 0.4104, 0.5525, 0.3238], ["O", "4e", 0.491, 0.674, 0.5289]], "relaxed_in": "r²SCAN", "starting_structure": "a measured one from the Crystallography Open Database"}, "values": {"host_band_gap_eV": 6.59, "stable_charges": [0, -1], "further_charges_may_be_stable": true, "transition_levels": [{"charges": "0/-1", "above_valence_band_eV": 1.61, "below_conduction_band_eV": 4.97, "kind": "hole localised at the defect"}], "formation_energy_with_fermi_level_at_valence_band_top_eV": {"0": 1.2, "-1": 2.81}, "formation_energy_with_fermi_level_in_mid_gap_eV": -0.48, "growth_for_these_energies": {"favours_the_defect": "most", "chemical_potentials_from_elements_at_0_K_eV": {"Li": -2.8}, "in_equilibrium_with": ["O₂ gas at 1000 K and 1 bar", "solid Li₃BO₃ from the Materials Project", "solid LiBO₂ from the Materials Project"]}, "opposite_growth": {"chemical_potentials_from_elements_at_0_K_eV": {"Li": -0.89}, "in_equilibrium_with": ["solid HoBO₃ from the Materials Project", "solid Li₃BO₃ from the Materials Project", "solid HoB₄ from the Materials Project", "solid Ho₂O₃ from the Materials Project"], "adds_to_formation_energy_eV": 1.9}, "unpaired_electrons": {"0": 1, "-1": 0}, "capture_of_a_carrier": {"charge_before": 0, "captures": "electron", "zero_phonon_line_eV": 4.97, "relaxation_energy_eV": 1.67, "mean_phonon_energy_meV": 90, "huang_rhys_factor": 18.5, "classical_barrier_to_nonradiative_capture_eV": 1.64, "emission_peak_if_radiative_eV": 3.31, "emission_width_at_300_K_eV": 0.94}}, "ground_state": {"method": "r²SCAN", "program": "our DFT code", "energy_above_hull_meV_per_atom": 2, "magnetic_order_without_4f_moments": "none"}, "notes_on_the_results": {"notes": ["Charges from +1 to −1 were calculated, in a supercell of 228 atoms whose images lie 10.9 Å apart. There, at one mean-value k-point, away from Γ, VASP relaxed eleven defect structures with PBEsol, and then, with r²SCAN, the best at each charge that the defect held. A relaxation stops, often at its first step in the second functional, once it is predicted to gain under 4 meV more in the first or 8 meV in the second, and that gain is counted. One that runs out of steps may have up to 50 meV left. The size correction (after Kumagai and Oba) uses a static permittivity of 6.9 to 9.0 by axis. Of three sites it is on the one that is lowest at a charge of −1, by 0.24 and 0.57 eV in PBEsol. Its other charges were started only there, and on another site its levels may differ. Of the six sites that Li has, only three were calculated.", "At the level (0/−1) the hole is localised on a single O (one with 1 B and 3 Li neighbours). Its energy is taken from the orbital that it empties, in the distorted cell with that orbital filled, since r²SCAN would spread it out, and moves with the valence-band top from r²SCAN to HSE06. It isn't known whether the defect can turn positive, since no starting structure put a second hole into the first one's distortion.", "At a charge of −1, its 4 nearest O (at first 1.84 to 1.93 Å away) move by up to 0.3 Å outwards. At a charge of 0 the defect has the localised hole. 63% of its orbital is on one O, with 24% on another O nearby. The first O's bond to B, of 1.33 Å, lengthens by 0.04 Å, and its 3 bonds to Li, of 1.84 to 1.96 Å, lengthen by between 0.04 and 0.25 Å.", "These energies put the crystal 2 meV per atom above its competing phases of other formulas, which is within the functional's error, so it is taken as level with them, which narrows the chemical potentials' range or fixes them.", "At a charge of 0 the defect can capture an electron from the conduction-band bottom, which frees 4.97 eV. The atoms then move, by 3.4 amu^½ Å in mass-weighted distance, and give 1.67 eV to phonons, so the emission peaks at 3.31 eV. Of that relaxation, 0.35 eV is the correction for the cell's size, mostly for the ions' polarisation beyond it. The motion and its forces are only those within the cell. By the forces that set off that motion, the phonons' mean energy is 90 meV, and so the Huang–Rhys factor is 18. That makes the band 0.91 eV wide at half its height in the cold, and 0.94 eV at 300 K. The two states' parabolas cross 1.6 eV up, which is the classical barrier to capture without light. Any error in HSE06's gap passes into these energies. Stiff modes rule the phonons' mean energy, so the Huang–Rhys factor is a lower bound. The electron is taken from its band's edge, though by this method it first traps itself in this crystal, by 0.85 eV, which would lower the zero-phonon line by as much. In our tests in GaN, this method's emission peaks were 0.15 to 0.9 eV too low.", "By this method a hole also traps itself in the perfect crystal, by 0.93 eV, so no more than the rest of its depth binds it to the defect.", "O₂ is taken as no richer than at 1000 K and 1 bar, and all else is at 0 K. With the Fermi level less than 3.78 eV below the conduction-band bottom its energy is below zero, so it would form until it had pushed the Fermi level back.", "HSE06 often makes so wide a gap too narrow, by a few tenths of an eV or, in the widest, by over 2 eV, so levels may lie further from one edge or both than is given, and one just inside the true gap may be missed. The edges' error also passes into the formation energies of charged states, and of those with a shallow or localised carrier."]}, "run_times": {"this_property": ["Our DFT code, r²SCAN single point (76 atoms, 16 k-points): 13 s on 16 vCPUs (AMD EPYC).", "Our DFT code, HSE06 single point (76 atoms, 10 k-points): 3.0 min on 32 vCPUs (AMD EPYC).", "Our DFT code, r²SCAN single point with band energies (76 atoms, 24 k-points, bands at 4 k-points): 19 s on 16 vCPUs (AMD EPYC).", "Our DFT code, r²SCAN DFPT Γ-point phonons, permittivity and Born charges with their ground state (76 atoms, 16 k-points): 1.8 h on 16 vCPUs (AMD EPYC).", "pydefect, finite-size charge corrections, 20 runs: 3 to 29 s each on 4 vCPUs, summing to 2.2 min.", "Its runs, timed or not, include those on the perfect crystal, and any on an element, but not those behind its hull of competing phases."]}}